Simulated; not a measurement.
{"formula": "ZrCl", "space_group": "R-3m", "property": "relaxed structure and formation energy", "method": {"name": "r²SCAN+rVV10", "program": "dft", "known_error": "On layered crystals in our tests, it missed measured formation enthalpies by 0.08 eV per atom and volumes by 1.9% on average. Its competing phases and elements may have used any of our builds. Put on one zero, their energies agreed within 0.13 meV per atom in nine of ten, but about one magnetic run in fifty ended in another state."}, "notes": ["A learned potential took the relaxation's first steps, and DFT finished it. No distortion of lower symmetry was looked for, except any that an order of spins or orbitals brings, so the crystal may be unstable against one.", "The hull is built from a list of measured and predicted phases of these elements, in the same method. Most of those were relaxed by a learned potential and then loosely by DFT, which in a few left the potential's cell as it was.", "In our tests the cohesive energies of 22 transition metals missed by 0.4 eV per atom on average, and a compound carries its elements' errors in proportion.", "The states at the Fermi level are averaged over about 0.1 eV."], "values": {"formation_energy_eV_per_atom": -1.587, "energy_above_hull_meV_per_atom": 0, "cohesive_energy_eV_per_atom": 5.23, "band_gap_eV": 0.0, "states_at_fermi_level_per_eV_per_atom": 0.23, "unenhanced_sommerfeld_coefficient_mJ_per_K2_per_mol_of_atoms": 0.54, "density_g_per_cm3": 4.66, "volume_Å3_per_atom": 22.58, "magnetic_order": "none", "dimensions_of_bonding": 2, "is_polar": false, "nearest_neighbours_Å": {"Zr–Cl": 2.63}, "neighbours": {"Zr": "3 Cl at 2.63 Å and 9 Zr (3 at 3.09 and 6 at 3.43 Å)", "Cl": "3 Zr at 2.63 Å"}, "lowest_mixture_of_other_formulas": [{"formula": "ZrCl2", "space_group": "R3m", "share_of_atoms": 0.75, "formation_energy_eV_per_atom": -2.04, "structure_is_from": "the Materials Project"}, {"formula": "Zr", "share_of_atoms": 0.25}], "energy_above_that_mixture_meV_per_atom": -57}, "measured": ["Measured: formation enthalpy -63 kcal/mol (single crystal, 298.15 K).", "Measured: volume 22.37 Å³/atom (diffraction)."], "structure": {"cell": {"a": 3.428, "c": 26.627}, "sites": [["Zr", "6c", 0, 0, 0.1222], ["Cl", "6c", 0, 0, 0.3904]], "relaxed_in": "r²SCAN+rVV10", "before_relaxation": {"source": "a calculated one from the Materials Project", "space_group": "R-3m", "cell": {"a": 3.445, "c": 27.172}, "sites": [["Zr", "6c", 0, 0, 0.123], ["Cl", "6c", 0, 0, 0.3925]]}}, "notes_on_the_results": {"notes": ["Through its 3 Cl, Zr shares corners with 6 Zr (Zr–Cl–Zr 81°).", "The strongest bonds, judged by their lengths, form layers, and the shortest contact between those is Cl–Cl at 3.63 Å.", "The formation energy is relative to ω-Zr (lower in r²SCAN+rVV10 than its usual form) and Cl₂ molecules.", "No lower state came from starting with parallel or opposed spins.", "It has no gap, as the valence and conduction bands overlap, by at least 0.23 eV."]}, "run_times": {"relaxation_and_ground_state": ["r²SCAN+rVV10 single point, 8 runs: from 4 s (4 atoms, 242 k-points, light settings) to 7 s (4 atoms, 98 k-points, spin-polarised) on 4 vCPUs (AMD EPYC), summing to 42 s.", "r²SCAN+rVV10 single point, 2 runs (8 atoms, 196 k-points, spin-polarised, light settings): 6 s each on 16 vCPUs (AMD EPYC).", "r²SCAN+rVV10 relaxation (4 atoms, 432 k-points, 7 steps): 12 s on 4 vCPUs (AMD EPYC).", "r²SCAN+rVV10 relaxation (4 atoms, 2,700 k-points, 6 steps): 12 s on 16 vCPUs (AMD EPYC).", "r²SCAN+rVV10 single point with band energies, 2 runs (4 atoms, 578 k-points): 6 s (bands at 8 k-points) and 8 s (bands at 267 k-points) on 4 vCPUs (AMD EPYC).", "r²SCAN+rVV10 single point with band energies (4 atoms, 578 k-points, bands at 1,008 k-points): 10 s on 16 vCPUs (AMD EPYC).", "Together these used 14 vCPU-minutes."]}}